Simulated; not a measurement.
{"formula": "K3LiSi4", "space_group": "Pnma", "property": "surface energy and band edges", "of": {"face": "(0 1 0)", "termination": "half a plane of Li, with K at 0.52 Å beneath it as cut"}, "method": {"name": "r²SCAN on a slab, with HSE06 for the band edges that are marked so", "program": "dft", "known_error": "In our tests on ten faces, ionisation energies were on average 0.4 eV off in HSE06 and 0.8 in r²SCAN, and up to 1.1 and 1.7 too low (MgO), and seven faces' affinities 0.3 and 0.4 eV off on average, and up to 0.9 and 1.2; the surface energy is untested."}, "notes": ["The band edges are the crystal's own, and leave out the face's states in the gap.", "The cut leaves half of one plane on each side, and a face that ends in a whole plane can have very different values.", "The slab is bare and stoichiometric. A learned potential (PET-OMat) chose its cut and starting positions, from which r²SCAN relaxed it, with its middle held. A reconstruction may have been missed.", "The remaining notes are on the crystal's structure and ground state.", "The gap in r²SCAN is typically 20 to 30% too narrow, by our tests."], "caution": "Some of these results are doubtful; see the notes after them.", "structure": {"cell": {"a": 7.636, "b": 9.715, "c": 12.281}, "sites": [["K", "4c", 0.1529, 0.25, 0.4006], ["K", "8d", 0.1559, 0.054, 0.6933], ["Li", "4a", 0, 0, 0], ["Si", "4c", 0.0124, 0.25, 0.916], ["Si", "4c", 0.1387, 0.25, 0.0982], ["Si", "8d", 0.2162, 0.6285, 0.4507]], "relaxed_in": "r²SCAN", "starting_structure": "a calculated one from the Materials Project", "slab": {"atoms": 96, "thickness_A": 29.1, "surface_cell": {"a": 7.64, "b": 12.28, "gamma": 90.0}}}, "values": {"surface_energy_J_per_m2": 0.37, "ionisation_energy_eV": 2.91, "electron_affinity_eV": 0.97, "ionisation_energy_hse06_eV": 3.09, "electron_affinity_hse06_eV": 0.95, "gap_at_face_eV": 1.43, "filled_surface_states_above_valence_top_eV": 0.13, "empty_surface_states_below_conduction_bottom_eV": 0.38, "tensile_surface_stress_averaged_over_directions_N_per_m": 0.4, "outer_atoms_move_out_from_slab_middle_A": {"Li": -0.21}}, "ground_state": {"method": "r²SCAN", "program": "dft", "energy_above_hull_meV_per_atom": 4, "magnetic_order": "none"}, "notes_on_the_results": {"notes": ["The lowest of the face's empty states lies only 1.35 eV under the vacuum level, and so may reach well outside the face.", "The cut breaks 12.8 K–Si (3.50 to 3.76 Å) and 6.4 Li–Si (2.57 to 2.91 Å) bonds per nm², besides 8.5 K–K (3.95 to 4.16 Å) and 4.3 K–Li (3.58 to 3.80 Å) contacts, for the two new faces together.", "Another cut of this face, which the learned potential puts about as low or lower, wasn't calculated to the end or failed a check."]}, "run_times": {"this_property": ["The learned potential PET-OMat, first guess at the structure, which DFT may not use (32 atoms): 13 s on 4 vCPUs (AMD EPYC).", "The learned potential PET-OMat, screening and relaxations of candidate slabs, 3 runs (at most 128 atoms): from 2.1 min (1 face) to 12 min (13 faces) on 16 vCPUs (AMD EPYC), summing to 16 min.", "r²SCAN relaxation in a fixed cell, 6 runs (cell with vacuum): from 20 s (32 atoms, 6 k-points, 5 steps) to 1.7 min (96 atoms, 6 k-points, 6 steps) on 16 vCPUs (AMD EPYC), summing to 5.6 min.", "r²SCAN single point, 5 runs (32 atoms): from 23 s (18 k-points) to 43 s (9 k-points, cell with vacuum) on 4 vCPUs (AMD EPYC), summing to 2.4 min.", "r²SCAN single point, 10 runs: from 13 s (64 atoms, 2 k-points, cell with vacuum) to 3.4 min (96 atoms, 40 k-points, cell with vacuum) on 16 vCPUs (AMD EPYC), summing to 8.7 min.", "r²SCAN single point with band energies, 3 runs (cell with vacuum): from 68 s (64 atoms, 9 k-points, bands at 14 k-points) to 2.1 min (96 atoms, 6 k-points, bands at 14 k-points) on 16 vCPUs (AMD EPYC), summing to 5.2 min.", "r²SCAN single point with band energies (32 atoms, 12 k-points, bands at 1 k-point): 23 s on 4 vCPUs (AMD EPYC).", "HSE06 single point with band energies (32 atoms, 12 k-points, bands at 4 k-points): 31 s on 32 vCPUs (AMD EPYC).", "HSE06 single point, 3 runs (cell with vacuum): from 30 s (32 atoms, 4 k-points) to 84 s (64 atoms, 2 k-points) on 16 vCPUs (AMD EPYC), summing to 2.7 min.", "Together these used 11 vCPU-hours.", "These runs were for 4 cuts of its faces together."]}}